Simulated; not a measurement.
{"formula": "Y5Al4", "space_group": "C2/m", "property": "Bader charges", "method": {"name": "r²SCAN, with Bader's analysis of the density", "program": "our DFT code", "known_error": "In our tests on over 100 crystals, our DFT code's and VASP's mean charges of an element differed by 0.01 e in the median, and by about 0.3 e at most, in perchlorates, where our DFT code's match a calculation with all the electrons."}, "notes": ["Sites are numbered by element in the order of the structure's list, and are given only where an element's atoms differ by 0.05 e or more.", "A Bader charge is not an oxidation state: in a salt it's usually smaller, and in an alloy it also counts how the atoms share the space.", "Our own script averages the atoms' charges, and gives any maximum of the density on a bond between two like atoms of a non-metal or metalloid to those atoms.", "Electrons between the atoms, as in an electride, count as an atom's unless the density has a maximum there."], "caution": "The crystal's structure or ground state is in some doubt; see the notes after the results.", "values": {"mean_charges_e": {"Y": 1.39, "Al": -1.74}, "charges_of_unlike_sites_e": {"Y1": 1.2, "Y2": 1.48, "Y3": 1.4, "Al1": -1.57, "Al2": -1.9}, "mean_basin_volumes_Å3": {"Y": 19.7, "Al": 34.4}}, "structure": {"cell": {"a": 10.913, "b": 4.598, "c": 10.236, "beta": 113.28}, "sites": [["Y", "2a", 0, 0, 0], ["Y", "4i", 0.0981, 0, 0.3927], ["Y", "4i", 0.2455, 0, 0.823], ["Al", "4i", 0.3846, 0, 0.3881], ["Al", "4i", 0.4459, 0, 0.1639]], "relaxed_in": "r²SCAN", "starting_structure": "a calculated one from the Alexandria database"}, "ground_state": {"method": "r²SCAN", "program": "our DFT code", "energy_above_hull_meV_per_atom": 20, "magnetic_order": "ferromagnetic"}, "notes_on_the_results": {"notes": ["The remaining notes are on the crystal's structure and ground state.", "DFT often gives a metal weak moments that the real one lacks, so this one's may not be real."]}, "run_times": {"this_property": ["Our DFT code, r²SCAN single point with Bader charges, 2 runs (9 atoms, 480 k-points, spin-polarised): 34 to 63 s each on 16 vCPUs (AMD EPYC)."]}}